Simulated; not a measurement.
{"formula": "LaCuSe2", "space_group": "P2_1/c", "property": "point defect", "of": {"defect": "La vacancy"}, "method": {"name": "HSE06 supercell at one k-point, with the atoms held where r²SCAN left them after a search in PBEsol, and corrected for its size", "program": "VASP 6.6.1, with our DFT code for the band gap and the permittivities, and pydefect 0.10.1 for the correction"}, "notes": ["Charges from +3 to −3 were calculated, in a supercell of 48 atoms whose images lie 10.2 Å apart. There, at one mean-value k-point, away from Γ, VASP relaxed 51 defect structures with PBEsol, and then, with r²SCAN, the best at each charge that the defect held. A relaxation stops, often at its first step in the second functional, once it is predicted to gain under 4 meV more in the first or 8 meV in the second, and that gain is counted. One that runs out of steps may have up to 50 meV left. The size correction (after Kumagai and Oba) uses a static permittivity of 17 to 21 by axis.", "Only the nearest neighbours are listed, so longer bonds may be left out.", "The remaining notes are on the crystal's structure and ground state.", "r²SCAN puts Cu's and Ag's filled d levels too high, so such a compound's gap is typically 0.6 to 1.1 eV too narrow, and can close."], "caution": "Some of these results are doubtful; see the notes after them.", "values": {"host_band_gap_eV": 1.72}, "structure": {"cell": {"a": 6.853, "b": 7.596, "c": 7.24, "beta": 97.26}, "sites": [["La", "4e", 0.191, 0.0503, 0.2999], ["Cu", "4e", 0.4314, 0.6571, 0.452], ["Se", "4e", 0.0901, 0.7249, 0.4985], ["Se", "4e", 0.4088, 0.1144, 0.7229]], "relaxed_in": "r²SCAN", "starting_structure": "a measured one from the Crystallography Open Database"}, "ground_state": {"method": "r²SCAN", "program": "our DFT code", "energy_above_hull_meV_per_atom": 0, "magnetic_order": "none"}, "notes_on_the_results": {"notes": ["VASP then ran HSE06 on five of the defect's structures and on the perfect cell, with the atoms held. Those are the states that were stable in r²SCAN or might become so, and the hybrid hasn't tested any other charge. The valence-band top is the perfect cell's highest level, moved by r²SCAN's step from its k-point to the true top, and the gap of 1.7 eV is HSE06's by our DFT code.", "As the Fermi level rises through the gap, the defect's charge seems to go from +1 to −1, then −3. (+1/−1) isn't settled: at a charge of 0, its hole might trap itself in so polar a crystal, and no distortion that would trap it was calculated. Whatever that state's energy, the charges +1 and −1 cross 0.10 eV above the valence-band top and 1.62 eV below the conduction-band bottom, so the acceptor level is at least that deep. The charge of +1 may not be stable at all, since the state at a charge of 0 may lie lower. (−1/−3) isn't settled: at a charge of −2, the search for a trapped hole found only one that has at most a quarter of its orbital on any one atom, and whose depth this method can't give. Whatever that state's energy, the charges −1 and −3 cross 0.49 eV above the valence-band top and 1.24 eV below the conduction-band bottom. The charge of −1 may not be stable at all, since the state at a charge of −2 may lie lower.", "Counting from the valence-band top, the study from r²SCAN's energies, in the same gap, has (+1/−1) unsettled at 0.05 eV; (−1/−3) unsettled at 0.45 eV. Not all of that study's levels are settled.", "At a charge of −3, its 7 nearest Se (at first 2.98 to 3.27 Å away) move about 0.05 Å outwards, and its 3 nearest Cu (at first 3.45 to 3.55 Å away) move about 0.05 Å inwards. At a charge of −1, one Se atom nearby moves 1.0 Å towards the site, and then has 1 Cu at 2.34 Å, 1 Se at 2.48 Å and 1 La at 3.09 Å. At a charge of +1, one Se atom nearby moves 1.1 Å towards the site, and then has 1 Cu at 2.36 Å, 1 Se at 2.46 Å and 1 La at 3.11 Å, while one other Se atom moves 0.7 Å, and 4 atoms have between them formed 2 Se–Se bonds of 2.46 to 2.52 Å.", "At a charge of +1 at least one starting structure didn't settle, or rearranged the whole cell, and is left out. At a charge of −1 or above, the vacancy's holes can bond the anions around it in many ways. So further starting structures brought those anions together, or moved one towards the empty site. The most promising new structures, if any, were also relaxed in r²SCAN, and count where it finds them clearly lower. A still lower one isn't ruled out. Much of the conduction-band bottom lies on La, whose 4f levels r²SCAN misplaces, so the defect's levels are less sure than usual.", "These further numbers aren't settled. By HSE06's own states, at +2, +1, 0, −1 and −3, (0/−1) lies 0.36 eV inside the valence band. The energy of a hole in a wide orbital depends on the cell. At its one k-point, the perfect crystal's highest filled level lies 0.27 eV below the valence-band top, and the hole gains up to 0.12 eV by exchange with itself."], "on_the_method": {"known_error": "This sort of defect wasn't checked systematically, but donors' levels deeper than 0.1 eV were 0.3 eV from measured ones on average, and anion vacancies' 0.5 eV."}}, "run_times": {"this_property": ["Our DFT code, r²SCAN single point (16 atoms, 36 k-points): 19 s on 4 vCPUs (AMD EPYC).", "Our DFT code, HSE06 single point with band energies (16 atoms, 40 k-points, bands at 1 k-point): 4.7 min on 16 vCPUs (AMD EPYC).", "Our DFT code, r²SCAN single point with band energies (16 atoms, 60 k-points, bands at 4 k-points): 26 s on 4 vCPUs (AMD EPYC).", "Our DFT code, r²SCAN DFPT Γ-point phonons, permittivity and Born charges with their ground state (16 atoms, 60 k-points, further k-points of its own for the field's response): 4.2 min on 16 vCPUs (AMD EPYC).", "pydefect, finite-size charge corrections, 65 runs: 2 to 3 s each on 4 vCPUs, summing to 2.6 min.", "Its runs, timed or not, include those on the perfect crystal, and the semilocal search for the defect's structures."]}}